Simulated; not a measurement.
{"formula": "NpZr3N6", "space_group": "R-3", "property": "relaxed structure and formation energy", "method": {"name": "r²SCAN", "program": "dft", "known_error": "On compounds of Pa to Cm in our tests, with or without rVV10, it missed over 50 measured formation enthalpies by 0.07 to 0.08 eV per atom and 147 volumes by 2.2% on average."}, "notes": ["A learned potential took the relaxation's first steps, and DFT finished it. No distortion of lower symmetry was looked for, except any that an order of spins or orbitals brings, so the crystal may be unstable against one.", "The values with spin–orbit coupling rest on a further run, with no atom moved and the spins started along c. All the others leave it out. With Pa to Cm we haven't tested the coupling's effect on the formation energy against measurement, and it can differ much between functionals and between programs.", "The hull is built from a list of measured and predicted phases of these elements, in the same method. Most of those were relaxed by a learned potential and then loosely by DFT, which in a few left the potential's cell as it was.", "In our tests the cohesive energies of 22 transition metals missed by 0.4 eV per atom on average, and a compound carries its elements' errors in proportion.", "In our tests the cohesive energies of Th to Cm missed by up to 1 eV per atom.", "A label such as Np1 counts that element's sites, in the structure's order.", "The formation energy is relative to α-Np, ω-Zr (lower in r²SCAN than its usual form) and N₂ molecules.", "Our list of phases has no other structure of this formula, so none was compared.", "A partly filled 5f shell has several states in r²SCAN, and a calculation can end in one that is up to 0.1 eV per atom above the lowest, with another gap and another ranking of the magnetic orders.", "The moments on neptunium are the spins alone, without the orbital moment, which opposes the spin and is usually as large or larger. The real moments on neptunium, and their order, may be quite different, or they may vanish.", "Neptunium has no stable isotope, so this crystal is radioactive.", "With spin–orbit coupling a gap in r²SCAN is usually too narrow, so it needn't be nearer the real one than the gap without.", "r²SCAN can choose the wrong magnetic order, or give one to a crystal that really has none."], "caution": "Some of these results are doubtful; see the notes after them.", "structure": {"cell": {"a": 9.233, "c": 10.906}, "sites": [["Np", "3a", 0, 0, 0], ["Np", "3b", 0, 0, 0.5], ["Zr", "18f", 0.0372, 0.2649, 0.2126], ["N", "18f", 0.028, 0.2145, 0.4029], ["N", "18f", 0.0285, 0.1875, 0.8737]], "relaxed_in": "r²SCAN", "before_relaxation": {"source": "a calculated one from the Alexandria database", "space_group": "R-3", "cell": {"a": 9.292, "c": 10.966}, "sites": [["Np", "3a", 0, 0, 0], ["Np", "3b", 0, 0, 0.5], ["Zr", "18f", 0.0379, 0.2652, 0.2122], ["N", "18f", 0.0283, 0.214, 0.403], ["N", "18f", 0.0286, 0.1876, 0.8749]]}}, "values": {"formation_energy_eV_per_atom": -1.681, "energy_above_hull_meV_per_atom": 0, "cohesive_energy_eV_per_atom": 6.7, "band_gap_eV": 1.38, "gap_is_direct": false, "least_direct_gap_eV": 1.49, "density_g_per_cm3": 7.36, "volume_Å3_per_atom": 13.42, "magnetic_order": "ferrimagnetic", "kind_of_order_is_decided_in_this_method": false, "net_moment_μB_per_formula_unit": 0.0, "formation_energy_with_spin_orbit_eV_per_atom": -1.71, "band_gap_with_spin_orbit_eV": 1.26, "dimensions_of_bonding": 3, "is_polar": false, "nearest_neighbours_Å": {"Np–N": 2.12, "Zr–N": 2.12}, "neighbours": {"Np1": "6 N at 2.12 Å and 6 Zr at 3.26 Å [NpN₆ octahedron, angles 82 to 98°]", "Np2": "6 N at 2.14 Å and 6 Zr at 3.37 Å [NpN₆ octahedron, angles 82 to 98°]", "Zr": "6 N at 2.12 to 2.34 Å, 2 Np at 3.26 and 3.37 Å and 4 Zr (1 at 3.35, 1 at 3.41 and 2 at 3.48 Å)", "N1": "3 Zr (1 at 2.12, 1 at 2.27 and 1 at 2.34 Å) and 1 Np at 2.14 Å", "N2": "1 Np at 2.12 Å and 3 Zr (1 at 2.16, 1 at 2.23 and 1 at 2.26 Å)"}, "lowest_mixture_of_other_formulas": [{"formula": "Zr3N4", "space_group": "Pnma", "share_of_atoms": 0.7, "formation_energy_eV_per_atom": -1.806, "structure_is_from": "the Materials Project"}, {"formula": "Np16N25", "space_group": "R3", "share_of_atoms": 0.256, "formation_energy_eV_per_atom": -1.52, "structure_is_by_analogy": true}, {"formula": "N2", "space_group": "Pa-3", "share_of_atoms": 0.044, "formation_energy_eV_per_atom": -0.016, "structure_is_from": "the Materials Project"}], "energy_above_that_mixture_meV_per_atom": -27}, "notes_on_the_results": {"notes": ["Through its 6 N, each Np shares edges with 6 Zr, and corners with 6 Zr. Through its 6 N, Zr shares edges with 2 Np and 4 Zr, and corners with 2 Np and 4 Zr (Zr–N–Zr 124°).", "The relaxed crystal is itself among the listed phases, one from Alexandria.", "The magnetic order is undecided, since the lowest states are too close to rank with confidence.", "The band gap runs from the top of the valence bands at Γ in the spin of the positive moments to the bottom of the conduction bands at Γ in the other. The least direct gap within one spin lies at Γ. r²SCAN puts the filled 5f levels of neptunium too high and the empty ones too low, so the real gap may be much wider than r²SCAN's."]}, "run_times": {"relaxation_and_ground_state": ["The learned potential PET-OMat, first guess at the structure, which DFT may not use (20 atoms): 14 s on 4 vCPUs (AMD EPYC).", "r²SCAN single point, 5 runs (20 atoms): from 10 s (3×3×3 k-mesh, light settings) to 34 s (54 k-points, spin-polarised) on 4 vCPUs, summing to 1.7 min.", "r²SCAN single point, 15 runs (spin-polarised): from 9 s (20 atoms, 3×3×3 k-mesh, light settings) to 9.3 min (80 atoms, 8 k-points, light settings) on 16 vCPUs, summing to 17 min.", "r²SCAN relaxation (20 atoms, 54 k-points, spin-polarised, 7 steps): 63 s on 16 vCPUs (Intel Xeon).", "r²SCAN single point with band energies, 2 runs (20 atoms, 128 k-points, spin-polarised): 19 s (bands at 3 k-points) and 34 s (bands at 56 k-points) on 16 vCPUs.", "r²SCAN single point with band energies (20 atoms, 3×3×3 k-mesh, bands at 12 k-points, spin-polarised): 39 s on 4 vCPUs (Intel Xeon).", "r²SCAN+SOC single point with band energies, 2 runs (20 atoms, 3×3×3 k-mesh): 40 s (bands at 12 k-points) and 2.7 min (with a search for the band edges over many further k-points) on 16 vCPUs.", "Together these used 6.0 vCPU-hours."]}}